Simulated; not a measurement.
{"formula": "NaRhZrO4", "space_group": "Imma", "property": "point defect", "of": {"defect": "Rh vacancy"}, "method": {"name": "r²SCAN supercell at one k-point, searched from several starting structures in PBEsol, corrected for its size, and set against HSE06's band edges", "program": "VASP 6.6.1, with our DFT code for the band edges and the permittivity, and pydefect 0.10.1 for the correction", "known_error": "This sort of defect wasn't checked systematically, but donors' levels deeper than 0.1 eV were 0.4 eV from measured ones on average, and anion vacancies' 0.6 eV, and localised holes were up to 0.8 eV too deep; formation energies were 0.5 eV off for Schottky and Frenkel pairs, nearly all in halides, and a like calculation of neutral oxygen vacancies was 0.8 eV off."}, "notes": ["Charges from +1 to −3 were calculated, in a supercell of 84 atoms whose images lie 10.7 Å apart. There, at one mean-value k-point, away from Γ, VASP relaxed 28 defect structures with PBEsol, and then, with r²SCAN, the best at each charge that the defect held. A relaxation stops, often at its first step in the second functional, once it is predicted to gain under 4 meV more in the first or 8 meV in the second, and that gain is counted. One that runs out of steps may have up to 50 meV left. The size correction (after Kumagai and Oba) uses a static permittivity of 17 to 20 by axis.", "The remaining notes are on the crystal's structure and ground state.", "In our tests on compounds of Rh, Ir, Pd, Pt or Au with oxygen or a halogen, the gap in r²SCAN was typically 30 to 50% narrower than HSE06's, which may itself be too wide."], "caution": "Some of these results are doubtful; see the notes after them.", "structure": {"cell": {"a": 6.469, "b": 6.528, "c": 8.451}, "sites": [["Na", "4e", 0, 0.25, 0.6178], ["Rh", "4c", 0.25, 0.25, 0.25], ["Zr", "4a", 0, 0, 0], ["O", "8h", 0, 0.0485, 0.2469], ["O", "8i", 0.2067, 0.25, 0.0043]], "relaxed_in": "r²SCAN", "starting_structure": "a calculated one from the Alexandria database"}, "values": {"host_band_gap_eV": 3.08, "stable_charges": [-1, -2, -3], "further_charges_may_be_stable": true, "transition_levels": [{"charges": "-1/-2", "above_valence_band_eV": null, "below_conduction_band_eV": null}, {"charges": "-2/-3", "above_valence_band_eV": 1.25, "below_conduction_band_eV": 1.83, "kind": "hole localised at the defect"}], "formation_energy_with_fermi_level_at_valence_band_top_eV": {"-1": null, "-2": 3.63, "-3": 4.88}, "formation_energy_with_fermi_level_in_mid_gap_eV": 0.26, "growth_for_these_energies": {"favours_the_defect": "most", "chemical_potentials_from_elements_at_0_K_eV": {"Rh": -0.94}, "in_equilibrium_with": ["the phases into which the crystal would decompose, in its place", "O₂ gas at 1000 K and 1 bar", "solid ZrO₂ from the Materials Project", "solid NaRhO₂ from the Materials Project", "solid Na₂ZrO₃ from the Materials Project"]}, "opposite_growth": {"chemical_potentials_from_elements_at_0_K_eV": {"Rh": 0.0}, "in_equilibrium_with": ["the phases into which the crystal would decompose, in its place", "elemental Rh"], "adds_to_formation_energy_eV": 0.94}, "unpaired_electrons": {"-2": 1, "-3": 0}, "capture_of_a_carrier": {"charge_before": -2, "captures": "electron", "zero_phonon_line_eV": 1.83, "relaxation_energy_eV": 0.76, "mean_phonon_energy_meV": 65, "huang_rhys_factor": 11.6, "classical_barrier_to_nonradiative_capture_eV": 0.38, "emission_peak_if_radiative_eV": 1.07, "emission_width_at_300_K_eV": 0.57}}, "ground_state": {"method": "r²SCAN", "program": "our DFT code", "energy_above_hull_meV_per_atom": 107, "magnetic_order": "none"}, "notes_on_the_results": {"notes": ["Aligned by the mean electrostatic potential, HSE06's valence-band top lies 1.02 eV below r²SCAN's, and its conduction-band bottom 0.56 eV above r²SCAN's, whose gap is 1.50 eV with the supercell's settings. Unless it is said below, a deep level stays put while those edges move, so its depth changes by that edge's shift.", "The level (−1/−2) isn't given: a further hole may well be held like the one before it, but this method can't show how deeply. At the level (−2/−3) the hole is localised on a single Rh (one with 6 O neighbours). Its energy is taken from the orbital that it empties, in the distorted cell with that orbital filled, since r²SCAN would spread it out, and moves with the valence-band top from r²SCAN to HSE06. It isn't known whether the defect can turn positive.", "At a charge of −3, its 6 nearest O (at first 2.09 Å away) move about 0.4 Å outwards. At a charge of −2 the defect has the localised hole. 67% of its orbital is on one Rh, with 20% in all on two O nearby. The Rh's 6 bonds to O, of 2.05 to 2.12 Å, shorten by between 0.00 and 0.11 Å.", "These energies put the crystal 107 meV per atom above its competing phases of other formulas, so it is taken as level with them, which narrows the chemical potentials' range or fixes them.", "At a charge of −2 the defect can capture an electron from the conduction-band bottom, which frees 1.83 eV. The atoms then move, by 2.2 amu^½ Å in mass-weighted distance, and give 0.76 eV to phonons, so the emission peaks at 1.07 eV. Of that relaxation, 0.28 eV is the correction for the cell's size, mostly for the ions' polarisation beyond it. The motion and its forces are only those within the cell. By the forces that set off that motion, the phonons' mean energy is 65 meV, and so the Huang–Rhys factor is 12. That makes the band 0.53 eV wide at half its height in the cold, and 0.57 eV at 300 K. The two states' parabolas cross 0.38 eV up, which is the classical barrier to capture without light. Any error in HSE06's gap passes into these energies. Stiff modes rule the phonons' mean energy, so the Huang–Rhys factor is a lower bound. The electron is taken from its band's edge, though by this method it first traps itself in this crystal, by at least 0.78 eV, which would lower the zero-phonon line by as much. In our tests in GaN, this method's emission peaks were 0.15 to 0.9 eV too low.", "At a charge of +1 at least one starting structure didn't settle, or rearranged the whole cell, and is left out. At a charge of −1 or above, the vacancy's holes can bond the anions around it in many ways. So further starting structures brought those anions together, or moved one towards the empty site. The most promising new structures, if any, were also relaxed in r²SCAN, and count where it finds them clearly lower. A still lower one isn't ruled out.", "These further numbers aren't settled. By r²SCAN's own states, at +1, −1 and −3, without the trapped one, (−1/−3) lies 0.09 eV above the valence-band top.", "With the Fermi level at the valence-band top, Zr on Rh's site and a distant vacancy of Zr together cost 1.7 eV less, so there this vacancy may turn into such a pair. By this method a hole also traps itself in the perfect crystal, by 0.28 eV, so no more than the rest of its depth binds it to the defect. Whether a charge more positive than −1 is stable isn't known, since that turns on an energy that this method can't give.", "These numbers aren't settled, and are only for information. With the Fermi level at the valence-band top, the formation energy came out at 5.04 eV at a charge of +1, 3.31 eV or less at 0 and 3.38 eV or less at −1. A bound isn't a run's energy, but that of the next charge with a weakly bound carrier added.", "O₂ is taken as no richer than at 1000 K and 1 bar, and all else is at 0 K. With the Fermi level less than 1.45 eV below the conduction-band bottom its energy is below zero, so it would form until it had pushed the Fermi level back. No growth is in equilibrium with so unstable a crystal. Its own atoms' chemical potentials are on average 0.11 eV higher than those that are used, and one element's may be many times that, which would shift the formation energies, but not the levels.", "The size correction reaches 1.6 eV, so the energy at a charge of −3 is less sure. In such a compound of Rh, HSE06's gap may be too wide as well as too narrow, and the levels' depths err with it. The edges' error also passes into the formation energies of charged states, and of those with a shallow or localised carrier."]}, "run_times": {"this_property": ["Our DFT code, r²SCAN single point (14 atoms, 4×4×4 k-mesh): 6 s on 4 vCPUs (Intel Xeon).", "Our DFT code, HSE06 single point with band energies (14 atoms, 4×4×4 k-mesh, bands at 4 k-points): 80 s on 16 vCPUs (Intel Xeon).", "Our DFT code, r²SCAN single point with band energies (14 atoms, 5×5×5 k-mesh, bands at 4 k-points): 10 s on 4 vCPUs (Intel Xeon).", "Our DFT code, r²SCAN DFPT Γ-point phonons, permittivity and Born charges with their ground state (14 atoms, 96 k-points, further k-points of its own for the field's response): 65 s on 16 vCPUs (Intel Xeon).", "pydefect, finite-size charge corrections, 35 runs: 2 to 5 s each on 4 vCPUs (AMD EPYC), summing to 94 s.", "Its runs, timed or not, include those on the perfect crystal, and any on an element, but not those behind its hull of competing phases."]}}